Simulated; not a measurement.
{"formula": "LiCeZr2N4", "space_group": "Cmcm", "property": "relaxed structure and formation energy", "method": {"name": "r²SCAN", "program": "dft", "known_error": "On compounds other than oxides and halides in our tests, it missed measured formation enthalpies by 0.06 eV per atom and volumes by 1.6% on average. Its competing phases and elements may have used any of our builds. Put on one zero, their energies agreed within 0.13 meV per atom in nine of ten, but about one magnetic run in fifty ended in another state."}, "notes": ["A learned potential took the relaxation's first steps, and DFT finished it. No distortion of lower symmetry was looked for, except any that an order of spins or orbitals brings, so the crystal may be unstable against one.", "The hull is built from a list of measured and predicted phases of these elements, in the same method. Most of those were relaxed by a learned potential and then loosely by DFT, which in a few left the potential's cell as it was.", "In our tests the cohesive energies of 22 transition metals missed by 0.4 eV per atom on average, and a compound carries its elements' errors in proportion.", "The states at the Fermi level are averaged over about 0.1 eV.", "A label such as N1 counts that element's sites, in the structure's order.", "The formation energy is relative to bcc Li, fcc Ce, ω-Zr (lower in r²SCAN than its usual form) and N₂ molecules.", "Our list of phases has no other structure of this formula, so none was compared.", "r²SCAN leaves the 4f electron of trivalent Ce at the Fermi level, which can make an insulator a metal. A partly filled 4f shell has several states in r²SCAN, and a calculation can end in one that is up to 0.1 eV per atom above the lowest.", "r²SCAN can give a metal moments that are too large, or that the real one lacks, and can choose the wrong order.", "The moment on Ce is the spin alone, without the orbital moment, which opposes the spin and is usually larger."], "structure": {"cell": {"a": 3.292, "b": 10.786, "c": 11.015}, "sites": [["Li", "4c", 0, 0.1596, 0.25], ["Ce", "4c", 0, 0.8934, 0.25], ["Zr", "8f", 0, 0.3669, 0.5561], ["N", "4a", 0, 0, 0], ["N", "4c", 0, 0.5577, 0.25], ["N", "8f", 0, 0.2654, 0.1123]], "relaxed_in": "r²SCAN", "before_relaxation": {"source": "a calculated one from the Alexandria database", "space_group": "Cmcm", "cell": {"a": 3.296, "b": 10.816, "c": 11.042}, "sites": [["Li", "4c", 0, 0.1571, 0.25], ["Ce", "4c", 0, 0.8906, 0.25], ["Zr", "8f", 0, 0.3684, 0.5552], ["N", "4a", 0, 0, 0], ["N", "4c", 0, 0.5531, 0.25], ["N", "8f", 0, 0.2684, 0.1153]]}}, "values": {"formation_energy_eV_per_atom": -1.711, "energy_above_hull_meV_per_atom": 0, "cohesive_energy_eV_per_atom": 6.22, "band_gap_eV": 0.0, "states_at_fermi_level_per_eV_per_atom": 0.4, "unenhanced_sommerfeld_coefficient_mJ_per_K2_per_mol_of_atoms": 0.94, "density_g_per_cm3": 6.55, "volume_Å3_per_atom": 12.22, "magnetic_order": "antiferromagnetic", "kind_of_order_is_decided_in_this_method": true, "net_moment_μB_per_formula_unit": 0.0, "dimensions_of_bonding": 3, "is_polar": false, "nearest_neighbours_Å": {"Li–N": 1.9, "Zr–N": 2.15, "Ce–N": 2.42}, "neighbours": {"Li": "4 N (2 at 1.90 and 2 at 1.98 Å) [LiN₄ tetrahedron, angles 106 to 113°]", "Ce": "8 N (2 at 2.42, 4 at 2.63 and 2 at 2.98 Å), 3 Li (1 at 2.87 and 2 at 3.01 Å), 2 Ce at 3.29 Å and 10 Zr (2 at 3.53, 4 at 3.74 and 4 at 3.76 Å) [1 more N at 3.62 Å]", "Zr": "6 N at 2.15 to 2.29 Å, 2 Li at 2.71 Å, 5 Zr (1 at 3.12, 2 at 3.26 and 2 at 3.29 Å) and 5 Ce (1 at 3.53, 2 at 3.74 and 2 at 3.76 Å) [ZrN₆ octahedron, angles 85 to 95°]", "N1": "4 Zr at 2.27 Å and 2 Ce at 2.98 Å", "N2": "2 Li at 1.98 Å (113° apart), 2 Zr at 2.29 Å and 2 Ce at 2.42 Å", "N3": "1 Li at 1.90 Å, 3 Zr (1 at 2.15 and 2 at 2.26 Å) and 2 Ce at 2.63 Å"}, "shortest_distances_of_other_pairs_Å": {"Li–Li": 3.29}, "lowest_mixture_of_other_formulas": [{"formula": "LiZr2N3", "space_group": "Immm", "share_of_atoms": 0.75, "formation_energy_eV_per_atom": -1.701, "structure_is_by_analogy": true}, {"formula": "CeN", "space_group": "Fm-3m", "share_of_atoms": 0.25, "formation_energy_eV_per_atom": -1.7, "structure_is_from": "the Materials Project"}], "energy_above_that_mixture_meV_per_atom": -10}, "notes_on_the_results": {"notes": ["Through its 4 N, Li shares edges with 3 Ce and 4 Zr, and corners with 2 Li (Li–N–Li 113°), 2 Ce and 2 Zr. Through its 8 N, Ce shares faces with 2 Ce, edges with 3 Li and 10 Zr, and corners with 2 Li, 2 Ce and 4 Zr. Through its 6 N, Zr shares edges with 2 Li, 5 Ce and 5 Zr, and corners with 1 Li, 2 Ce and 3 Zr (Zr–N–Zr 138 to 180°).", "The relaxed crystal is itself among the listed phases, one from Alexandria."]}, "run_times": {"relaxation_and_ground_state": ["The learned potential PET-MAD, first guess at the structure, which DFT may not use (16 atoms): 15 s on 4 vCPUs (Intel Xeon).", "r²SCAN single point (16 atoms, 80 k-points, spin-polarised): 62 s on 4 vCPUs (Intel Xeon).", "r²SCAN single point, 10 runs (spin-polarised): from 28 s (16 atoms, 240 k-points, light settings) to 6.4 min (64 atoms, 72 k-points, light settings) on 16 vCPUs (Intel Xeon), summing to 20 min.", "r²SCAN relaxation (16 atoms, 192 k-points, spin-polarised, 8 steps): 2.5 min on 16 vCPUs (Intel Xeon).", "r²SCAN single point (16 atoms, 240 k-points, light settings): 20 s on 4 vCPUs (Intel Xeon).", "r²SCAN single point, 9 runs (spin-polarised): from 17 s (32 atoms, 120 k-points, light settings) to 2.3 min (32 atoms, 320 k-points) on 16 vCPUs, summing to 9.5 min.", "r²SCAN relaxation, 2 runs (32 atoms, 96 k-points, spin-polarised, 6 steps): 1.9 min each on 16 vCPUs (Intel Xeon).", "r²SCAN single point with band energies (32 atoms, 320 k-points, bands at 201 k-points, spin-polarised): 2.1 min on 16 vCPUs (Intel Xeon).", "Together these used 10 vCPU-hours."]}}